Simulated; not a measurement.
{"formula": "MgB2C2", "space_group": "Cmce", "property": "phonon spectrum", "method": {"name": "harmonic phonons by finite displacements in r²SCAN", "program": "The DFT code for the forces and phonopy 4.13 for the interpolation, with our own scripts for the force constants and sums", "known_error": "In our tests of r²SCAN on insulators without moments, the highest optical frequency at Γ, without any longitudinal shift, was typically 1.3% from the measured one (91 crystals) and the entropy at 298 K 1.2% (62), with nine in ten within about 6 and 4%, but one soft polar mode was 30% too low."}, "notes": ["The force constants are from frozen waves at 6 distinct wavevectors, on a superlattice that is at least 14 Å across.", "The LO–TO splitting is from Born charges and ε∞ found by perturbation theory with r²SCAN.", "The optical frequencies at Γ are without the shift of the longitudinal modes.", "The sums over the modes are given whether or not the crystal survives to each temperature, and leave out anharmonicity and thermal expansion.", "An instability between the calculated wavevectors could be missed, as could a weak one to a uniform strain.", "The Debye temperature is that of a Debye spectrum with the same mean frequency, and can lie far from the usual one, which rests on the sound waves.", "The dispersion's lines are in the reciprocal axes of the conventional cell, and run from Γ up to the wave that doubles the primitive cell. A point with * is interpolated, which is least sure for the lowest branches, and can make a real mode imaginary. At ζ = 0 the longitudinal modes have their shift for that direction. Only the lowest and the highest modes are listed, and … stands for the rest.", "Wavevectors q are in the reciprocal axes of the conventional cell.", "The remaining notes are on the crystal's structure and ground state.", "The gap in r²SCAN is typically 20 to 30% too narrow, by our tests."], "values": {"has_imaginary_modes": false, "highest_frequency_cm-1": 1302, "optical_frequencies_at_gamma_cm-1": [111, 128, 174, 181, 189, 190, 192, 195, 195, 213, 227, 228, 231, 235, 243, 254, 255, 259, 268, 272, 276, 282, 305, 313, 324, 330, 332, 334, 350, 351, 371, 373, 378, 378, 396, 399, 405, 428, 448, 450, 453, 518, 518, 519, 524, 527, 528, 531, 532, 563, 566, 681, 681, 687, 688, 689, 689, 690, 691, 695, 706, 736, 741, 746, 747, 747, 748, 751, 753, 765, 767, 770, 771, 776, 777, 780, 782, 828, 831, 834, 838, 861, 865, 1015, 1015, 1018, 1019, 1024, 1025, 1035, 1040, 1061, 1064, 1066, 1066, 1075, 1077, 1080, 1084, 1107, 1111, 1115, 1121, 1131, 1131, 1142, 1154, 1181, 1186, 1188, 1193, 1203, 1204, 1204, 1214, 1219, 1228], "highest_longitudinal_frequency_at_gamma_cm-1": 1302, "frequencies_at_zone_boundary_cm-1": {"q = (0, 0, 1/2)": [81, 81, 89, 89, 178, 178, 185, 185, 200, 200, 204, 204, 216, 216, 219, 219, 248, 248, 249, 249, 259, 259, 289, 289, 299, 299, 299, 299, 325, 325, 347, 347, 362, 362, 364, 364, 390, 390, 417, 417, 438, 438, 492, 492, 518, 518, 522, 522, 527, 527, 534, 534, 566, 566, 681, 681, 686, 686, 689, 689, 691, 691, 700, 700, 737, 737, 746, 746, 748, 748, 753, 753, 766, 766, 772, 772, 776, 776, 781, 781, 832, 832, 838, 838, 863, 863, 1018, 1018, 1020, 1020, 1021, 1021, 1038, 1038, 1064, 1064, 1065, 1065, 1076, 1076, 1083, 1083, 1109, 1109, 1118, 1118, 1131, 1131, 1148, 1148, 1187, 1187, 1190, 1190, 1204, 1204, 1209, 1209, 1223, 1223], "q = (1/2, 1/2, 0)": [98, 98, 166, 166, 181, 181, 197, 197, 201, 201, 219, 219, 228, 228, 248, 248, 258, 258, 275, 275, 291, 291, 310, 310, 318, 318, 323, 323, 337, 337, 348, 348, 368, 368, 374, 374, 377, 377, 399, 399, 422, 422, 434, 434, 461, 461, 473, 473, 506, 506, 509, 509, 568, 568, 568, 568, 662, 662, 662, 662, 694, 694, 698, 698, 739, 739, 740, 740, 748, 748, 750, 750, 792, 792, 798, 798, 824, 824, 825, 825, 847, 847, 852, 852, 952, 952, 955, 955, 1008, 1008, 1010, 1010, 1035, 1035, 1041, 1041, 1064, 1064, 1068, 1068, 1101, 1101, 1104, 1104, 1128, 1128, 1136, 1136, 1153, 1153, 1156, 1156, 1193, 1193, 1203, 1203, 1243, 1243, 1281, 1281], "q = (1, 0, 0)": [121, 135, 156, 160, 165, 168, 186, 188, 199, 206, 208, 221, 224, 240, 242, 248, 256, 259, 273, 276, 313, 323, 324, 327, 330, 337, 348, 356, 364, 364, 365, 368, 370, 372, 379, 381, 386, 394, 396, 408, 410, 412, 422, 434, 436, 442, 448, 467, 519, 521, 521, 523, 540, 540, 555, 569, 619, 621, 634, 637, 684, 690, 690, 691, 691, 694, 698, 701, 747, 748, 752, 760, 783, 785, 790, 793, 797, 808, 818, 819, 946, 947, 951, 953, 969, 970, 972, 978, 1006, 1012, 1017, 1020, 1022, 1032, 1034, 1037, 1040, 1042, 1047, 1051, 1063, 1067, 1077, 1086, 1122, 1122, 1124, 1126, 1139, 1139, 1154, 1155, 1200, 1220, 1227, 1230, 1244, 1256, 1269, 1298], "q = (1/2, 1/2, 1/2)": [156, 156, 180, 180, 184, 184, 186, 186, 210, 210, 223, 223, 242, 242, 243, 243, 256, 256, 264, 264, 288, 288, 290, 290, 318, 318, 321, 321, 343, 343, 345, 345, 364, 364, 373, 373, 389, 389, 403, 403, 428, 428, 438, 438, 463, 463, 474, 474, 507, 507, 508, 508, 567, 567, 569, 569, 662, 662, 662, 662, 695, 695, 696, 696, 740, 740, 740, 740, 747, 747, 750, 750, 793, 793, 798, 798, 824, 824, 825, 825, 848, 848, 851, 851, 953, 953, 954, 954, 1008, 1008, 1010, 1010, 1038, 1038, 1039, 1039, 1066, 1066, 1067, 1067, 1102, 1102, 1103, 1103, 1132, 1132, 1133, 1133, 1154, 1154, 1155, 1155, 1197, 1197, 1199, 1199, 1252, 1252, 1262, 1262], "q = (1, 0, 1/2)": [166, 166, 170, 170, 182, 182, 187, 187, 213, 213, 221, 221, 238, 238, 252, 252, 258, 258, 273, 273, 274, 274, 290, 290, 341, 341, 363, 363, 367, 367, 373, 373, 376, 376, 387, 387, 390, 390, 405, 405, 413, 413, 428, 428, 443, 443, 459, 459, 520, 520, 522, 522, 540, 540, 562, 562, 620, 620, 636, 636, 687, 687, 691, 691, 693, 693, 697, 697, 748, 748, 756, 756, 784, 784, 792, 792, 803, 803, 818, 818, 946, 946, 952, 952, 969, 969, 975, 975, 1010, 1010, 1020, 1020, 1027, 1027, 1037, 1037, 1039, 1039, 1049, 1049, 1065, 1065, 1082, 1082, 1123, 1123, 1125, 1125, 1139, 1139, 1155, 1155, 1212, 1212, 1228, 1228, 1243, 1243, 1282, 1282]}, "dispersion_cm-1": {"(ζ, 0, 0)": {"ζ = 0": [0, 0, 0, 111, 128, 174, 181, 189, 190, 192, 195, 202, 213, 227, 228, 231, 243, "…", 1204, 1214, 1219, 1228, 1302], "ζ = 1/2*": [64, 133, 162, 171, 173, 176, 186, 193, 193, 200, 211, 218, 224, 225, 234, "…", 1223, 1236, 1241, 1241, 1300], "ζ = 1": [121, 135, 156, 160, 165, 168, 186, 188, 199, 206, 208, 221, 224, 240, 242, "…", 1230, 1244, 1256, 1269, 1298]}, "(0, ζ, 0)": {"ζ = 0": [0, 0, 0, 111, 128, 174, 181, 189, 190, 192, 195, 195, 213, 227, 228, 235, 243, "…", 1204, 1214, 1219, 1228, 1288], "ζ = 1/2*": [73, 129, 149, 161, 182, 183, 186, 197, 197, 198, 209, 210, 228, 234, 241, "…", 1221, 1229, 1256, 1277, 1280], "ζ = 1": [121, 135, 156, 160, 165, 168, 186, 188, 199, 206, 208, 221, 224, 240, 242, "…", 1230, 1244, 1256, 1269, 1298]}, "(0, 0, ζ)": {"ζ = 0": [0, 0, 0, 111, 128, 174, 181, 189, 190, 194, 195, 195, 213, 227, 228, 231, 235, "…", 1204, 1204, 1214, 1219, 1228], "ζ = 1/4*": [43, 46, 102, 106, 121, 173, 181, 187, 194, 196, 198, 207, 210, 227, 230, "…", 1204, 1206, 1212, 1220, 1226], "ζ = 1/2": [81, 81, 89, 89, 178, 178, 185, 185, 200, 200, 204, 204, 216, 216, 219, 219, 248, 248, 249, 249, 259, 259, 289, 289, 299, 299, 299, 299, 325, 325, 347, 347, "…", 1187, 1187, 1190, 1190, 1204, 1204, 1209, 1209, 1223, 1223]}}, "density_of_states": {"bin_width_cm-1": 100, "percent_of_modes": [0, 7, 12, 13, 8, 6, 6, 11, 6, 5, 11, 9, 5]}, "mean_frequency_cm-1": 665, "mean_frequency_by_element_cm-1": {"Mg": 272, "B": 795, "C": 732}, "debye_temperature_of_the_mean_frequency_K": 1276, "widest_gap_cm-1": 0, "zero_point_energy_meV_per_atom": 123.7, "vibrational_free_energy_meV_per_atom": {"50 K": 124, "100 K": 123, "200 K": 120, "298 K": 113, "600 K": 66, "1000 K": -43}, "vibrational_entropy_J_per_K_mol_atoms": {"50 K": 0.2, "100 K": 1.3, "200 K": 5.0, "298 K": 9.1, "600 K": 20.5, "1000 K": 31.4}, "isochoric_heat_capacity_J_per_K_mol_atoms": {"50 K": 0.6, "100 K": 3.1, "200 K": 8.2, "298 K": 12.4, "600 K": 19.7, "1000 K": 22.7}, "isochoric_specific_heat_at_298_K_J_per_g_K": 0.89, "mean_on_site_force_constant_N_per_m": {"Mg": 123, "B": 456, "C": 457}, "rms_displacement_along_one_axis_at_298_K_Å": {"Mg": 0.08, "B": 0.062, "C": 0.064}, "rms_displacement_along_one_axis_at_0_K_Å": {"Mg": 0.054, "B": 0.05, "C": 0.051}, "rms_displacement_by_axis_at_298_K_Å": {"Mg": {"a": 0.087, "b": 0.08, "c": 0.071}, "B": {"a": 0.055, "b": 0.054, "c": 0.074}, "C": {"a": 0.052, "b": 0.052, "c": 0.084}}}, "structure": {"cell": {"a": 10.881, "b": 9.429, "c": 7.413}, "sites": [["Mg", "8d", 0.1523, 0, 0], ["Mg", "8f", 0, 0.221, 0.4893], ["B", "8e", 0.25, 0.0941, 0.25], ["B", "8f", 0, 0.0883, 0.2242], ["B", "16g", 0.1278, 0.1592, 0.7448], ["C", "8e", 0.25, 0.4267, 0.25], ["C", "8f", 0, 0.0795, 0.7696], ["C", "16g", 0.1245, 0.1746, 0.2238]], "relaxed_in": "r²SCAN", "starting_structure": "a calculated one from the Materials Project"}, "ground_state": {"method": "r²SCAN", "program": "dft", "energy_above_hull_meV_per_atom": 0, "magnetic_order": "none"}, "notes_on_the_results": {"notes": ["The zone's boundary is listed only where a wave doubles the cell. The softest mode there has 39% of its kinetic energy on C, 35% on B and 26% on Mg, and moves the atoms mostly along a.", "The spectrum has no gap wider than 6 cm⁻¹."]}, "run_times": {"this_property": ["r²SCAN single point, 149 runs: from 16 s (40 atoms, 128 k-points) to 93 s (80 atoms, 64 k-points) on 16 vCPUs (AMD EPYC), summing to 2.1 h.", "r²SCAN DFPT permittivity and Born charges with their ground state (40 atoms, 72 k-points, further k-points of its own for the field's response): 77 s on 16 vCPUs (AMD EPYC).", "phonopy, phonon spectrum and thermal properties from given force constants (40 atoms): 10 s on 4 vCPUs (AMD EPYC).", "phonopy, phonon density of states from given force constants (40 atoms): 4 s on 4 vCPUs (AMD EPYC).", "phonopy, phonon dispersion from given force constants (40 atoms): 2 s on 4 vCPUs (AMD EPYC).", "Together these used 34 vCPU-hours."]}}